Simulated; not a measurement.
{"formula": "Ti4ZnSn", "space_group": "C2/m", "property": "Mössbauer parameters", "of": {"nucleus": "119Sn"}, "method": {"name": "r²SCAN", "program": "dft", "known_error": "In our tests its isomer shifts missed 27 measured ones by 0.12 mm/s on average, and its splittings were typically a quarter off, and too large for tin(II)."}, "notes": ["The parameters are for atoms at rest. Velocities are for the γ ray of 23.87 keV. The splitting has the sign of eQVzz, for the excited level's tabulated quadrupole moment Q of −132 mb (Stone, IAEA, INDC(NDS)-0833, 2021).", "The hyperfine field rests on the calculated magnetic order, leaves out its orbital and dipolar parts, and isn't given as a value. At Sb in Pd₂MnSb it was 15% too large (Phys. Rev. C 13, OSTI 7362589).", "The isomer shift is against CaSnO₃ or SnO₂, from the density at the nucleus by a straight line that is fitted to the measured shifts of 27 sites. How well it ranks similar crystals hasn't been tested.", "Spin–orbit coupling is left out, which can move the gradients at and beside Sn. In our tests it moved some heavy elements' by next to nothing, and Bi's in Bi₂Se₃ by over half.", "The gradients are those of the magnetic state, whose order, uneven filling of the orbitals or slight distortion can give a site a gradient or an asymmetry that the structure's symmetry forbids."], "caution": "The crystal's structure or ground state is in some doubt; see the notes after the results.", "values": {"sites": {"Sn": {"isomer_shift_mm_per_s": 1.65, "quadrupole_splitting_mm_per_s": 0.35, "Vzz_1e21_V_per_m2": -4.11, "asymmetry": 0.46, "Vzz_axis": "towards a neighbouring Ti", "contact_hyperfine_field_T": null}}}, "structure": {"cell": {"a": 9.932, "b": 3.508, "c": 6.224, "beta": 107.67}, "sites": [["Ti", "4i", 0.3278, 0, 0.6795], ["Ti", "4i", 0.3359, 0, 0.1523], ["Zn", "2a", 0, 0, 0], ["Sn", "2c", 0, 0, 0.5]], "relaxed_in": "r²SCAN", "starting_structure": "a calculated one from the Alexandria database"}, "ground_state": {"method": "r²SCAN", "program": "dft", "energy_above_hull_meV_per_atom": 62, "magnetic_order": "antiferromagnetic", "kind_of_order_is_decided_in_this_method": false}, "notes_on_the_results": {"notes": ["At Sn the calculation gives a contact hyperfine field of zero.", "By Löwdin's projections, Sn's valence shell holds 1.42 s and 3.44 p electrons, of which the p orbital along the axis of Vzz holds 1.17 electrons, and the two across it 1.13 each on average. These counts move charge from anions to cations, so they compare only between sites with like neighbours, and to about 0.03 electron. In our tests an imbalance of under 0.2 electron followed the gradient poorly. In a few test crystals an s electron was worth about +3.6 mm/s of shift, and a p electron −0.4.", "The remaining notes are on the crystal's structure and ground state.", "The magnetic order is undecided, since the lowest states are too close to rank with confidence. Only some starts reach its moments, and DFT often gives such a metal moments that the real one lacks, so this one's may not be real."]}, "run_times": {"this_property": ["r²SCAN single point with electric field gradients, 2 runs (6 atoms, spin-polarised): 3.1 min (1,944 k-points) and 4.0 min (4,032 k-points) on 16 vCPUs.", "r²SCAN single point (6 atoms, 972 k-points, spin-polarised): 79 s on 16 vCPUs (AMD EPYC).", "Together these used 2.3 vCPU-hours."]}}